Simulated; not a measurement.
{"formula": "Ba2CePaS6", "space_group": "P2_1/c", "property": "magnetic ordering temperature, exchange couplings and magnons", "method": {"name": "r²SCAN+rVV10 fit to collinear orders' energies, with a classical Monte Carlo", "program": "The DFT code and UppASD 6.0.2", "known_error": "Our tests had too few crystals with such spins to give its error."}, "notes": ["These values belong to the calculated collinear order, which may well not be the real one, and another order would have others.", "The couplings are from the energies of collinear orders, with the relaxed crystal held. 13 runs were made, in cells of up to 40 atoms. The k-meshes have 16 to 36 points.", "The Curie–Weiss temperature is much rougher than an ordering temperature, and can have the wrong sign where couplings compete.", "With the same couplings, quantum spins S would have mean-field and Curie–Weiss temperatures (S + 1)/S times as large as these classical ones.", "The remaining notes are on the crystal's structure and ground state.", "Few compounds of Pa have been made, so a missing competing phase is likelier than usual.", "r²SCAN leaves the 4f electron of trivalent Ce at the Fermi level, which can make an insulator a metal. A partly filled 4f shell has several states in r²SCAN, and a calculation can end in one that is up to 0.1 eV per atom above the lowest.", "The ground state's two gaps alone don't show whether spin–orbit coupling has inverted the bands.", "Beside the open 4f shell of trivalent Ce, Eu or Yb, the gap in r²SCAN+rVV10 usually opens at the 4f levels, and was 4 to 8 times too narrow in our tests on five oxides.", "With spin–orbit coupling a gap in r²SCAN+rVV10 is usually too narrow, unless the bands are inverted, so it needn't be nearer the real one than the gap without.", "r²SCAN+rVV10 can choose the wrong magnetic order, or give one to a crystal that really has none."], "caution": "Some of these results are doubtful; see the notes after them.", "values": {"curie_temperature_K": null}, "structure": {"cell": {"a": 7.24, "b": 7.593, "c": 12.701, "beta": 124.72}, "sites": [["Ba", "4e", 0.2691, 0.0671, 0.7496], ["Ce", "2a", 0, 0, 0], ["Pa", "2d", 0.5, 0, 0.5], ["S", "4e", 0.1609, 0.0279, 0.2586], ["S", "4e", 0.2548, 0.6908, 0.0494], ["S", "4e", 0.3651, 0.2089, 0.0526]], "relaxed_in": "r²SCAN+rVV10", "starting_structure": "a calculated one from the Alexandria database"}, "ground_state": {"method": "r²SCAN+rVV10", "program": "dft", "energy_above_hull_meV_per_atom": 0, "magnetic_order": "ferromagnetic", "kind_of_order_is_decided_in_this_method": false}, "notes_on_the_results": {"notes": ["Those differ slightly, which adds to the error of any difference between the runs, and can by itself fail a check.", "The fit is too poor for any of the figures below to be given as a value. Such a misfit comes from couplings of more than two spins, from orbitals that are filled differently in different orders, or from longer couplings than could be fitted.", "They are fitted to E = −Σ J e·e over pairs of unit vectors, so a positive J favours parallel spins. There are 4 couplings, out to 7.6 Å, which take in those of longer bonds. Of the couplings, 3 are too small to tell from none, and taken as none. The fit misses the energies by 0.08 meV per spin, where those energies span 0.29 meV per spin. The spins are Ce 1.0 μB, by the orders' net moments. Spin–orbit coupling is left out, and the functional describes the f moments of Ce badly, so what follows may be far from the truth.", "The chief couplings in meV, each with the first atom's number of such neighbours: Ce–Ce +0.03 (4 at 7.40 Å).", "All of one atom's couplings add up to: Ce +0.12 meV.", "In the model this order is stable against every small turn, so no spiral, canting or other order lies lower.", "In a classical Monte Carlo (UppASD) it orders at 0.19 K, against 0.46 K in mean field. In one direction its order has next to no stiffness, since its layers or chains are hardly coupled or since couplings cancel, and a lone layer or chain of such spins never quite orders. So the Monte Carlo's figure is only an estimate: the temperature at which the order spreads across the finite sample that was simulated, or across one of its layers. Whether and where the real crystal orders would depend on its anisotropy and on quantum fluctuations, which are left out. The Curie–Weiss temperature is +0.46 K for these classical spins.", "Magnons, by UppASD's linear spin-wave theory without anisotropy: their band is 0.48 meV wide, and some spins twist almost freely, at least in one direction, so no stiffness is given for the long waves.", "The remaining notes are on the crystal's structure and ground state.", "The magnetic order is undecided, since the lowest states are too close to rank with confidence. The spins lie 7.2 Å or more apart and hardly couple, so they would be paramagnetic at all but the lowest temperatures."]}, "run_times": {"this_property": ["r²SCAN+rVV10 single point, 2 runs (spin-polarised): 33 s (20 atoms, 36 k-points) and 83 s (40 atoms, 16 k-points) on 16 vCPUs (Intel Xeon).", "r²SCAN+rVV10 single point, 11 runs (spin-polarised): from 66 s to 9.6 min (both of those: 40 atoms, 16 k-points) on 16 vCPUs, summing to 46 min.", "UppASD, classical Heisenberg Monte Carlo temperature scan with the model's ground state and spin waves (2 spins and 4 couplings per cell, supercells of some thousands of spins): 23 s on 16 vCPUs (Intel Xeon).", "Together these used 13 vCPU-hours."]}}